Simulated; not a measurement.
{"formula": "Cd2TeSe", "space_group": "R3m", "property": "Seebeck coefficient against doping and temperature", "of": {"carriers": "holes"}, "method": {"name": "Boltzmann equation at a constant relaxation time, on r²SCAN's bands with spin–orbit coupling and without rVV10", "program": "The DFT code and BoltzTraP2 26.3.1", "known_error": "In our tests on 18 doped crystals with gaps under 1 eV in r²SCAN, it missed 76 measured coefficients by 24 μV/K in the median, and nine in ten by under 100."}, "notes": ["BoltzTraP2 interpolated the bands from 142 k-points that symmetry leaves distinct, and misses further points near the edges by about 1 meV.", "The undoped values hang on the gap, and the coefficient above all on the assumption that electrons and holes have the same relaxation time. At 300 K they hold only for a perfect crystal, since a real one's defects can outnumber so few carriers.", "Each mass is that of one parabolic band with as many holes and the same conductivity or Seebeck coefficient. Those are of the holes alone, and count the undoped crystal's own among them.", "The values without an axis are for grains of all orientations side by side.", "While one sign of carrier conducts, the coefficient depends on how the relaxation time changes with energy, and not on its length. The second set of values has scattering in proportion to the density of states, which in doped crystals missed measurements by more, nearly always falling short, and sometimes had the wrong sign.", "The highest power factor is sought among the dopings of 10¹⁷ to 10²¹ per cm³ that give the coefficient the carriers' own sign, and leave the Fermi level within 0.5 eV of the gap.", "Doping only moves the Fermi level in the static crystal's bands, which is crude at 10²¹ per cm³. Phonon drag and polarons are left out, and whether the crystal can be so doped or so heated isn't calculated.", "The remaining notes are on the crystal's structure and ground state.", "Without spin–orbit coupling, a narrow gap in r²SCAN+rVV10 of a compound of Sb, Te, Hg or Tl can be too wide as well as too narrow.", "With spin–orbit coupling a gap in r²SCAN+rVV10 is usually too narrow, so it needn't be nearer the real one than the gap without."], "caution": "Some of these results are doubtful; see the notes after them.", "values": {"net_doping_per_cm3": [1e+18, 1e+19, 1e+20, 1e+21], "seebeck_coefficient_microvolt_per_K": {"300 K": [383, 201, 81, 26], "600 K": [428, 311, 149, 53], "900 K": [-61, 332, 203, 80]}, "seebeck_coefficient_with_scattering_by_density_of_states_microvolt_per_K": {"300 K": [302, 124, 20, 8], "600 K": [-44, 212, 69, 16], "900 K": [-272, -46, 108, 26]}, "seebeck_coefficient_by_axis_microvolt_per_K": {"a": {"300 K": [382, 200, 82, 24], "600 K": [449, 311, 148, 50], "900 K": [14, 344, 200, 76]}, "c": {"300 K": [399, 211, 71, 43], "600 K": [119, 319, 169, 84], "900 K": [-303, 161, 247, 122]}}, "conductivity_over_relaxation_time_1e18_per_ohm_m_s": {"300 K": [0.086, 0.79, 5.3, 29], "600 K": [0.065, 0.58, 4.7, 28], "900 K": [0.24, 0.5, 4.1, 28]}, "conductivity_over_relaxation_time_by_axis_1e18_per_ohm_m_s": {"a": {"300 K": [0.12, 1.1, 7.6, 39], "600 K": [0.092, 0.83, 6.8, 39], "900 K": [0.27, 0.7, 5.9, 38]}, "c": {"300 K": [0.011, 0.1, 0.72, 7.8], "600 K": [0.013, 0.079, 0.66, 7.7], "900 K": [0.17, 0.099, 0.67, 7.8]}}, "undoped_seebeck_coefficient_microvolt_per_K": {"300 K": -381, "600 K": -228, "900 K": -171}, "undoped_seebeck_coefficient_with_scattering_by_density_of_states_microvolt_per_K": {"300 K": -704, "600 K": -368, "900 K": -253}, "undoped_seebeck_coefficient_by_axis_microvolt_per_K": {"a": {"300 K": -252, "600 K": -156, "900 K": -118}, "c": {"300 K": -746, "600 K": -418, "900 K": -307}}, "undoped_conductivity_over_relaxation_time_1e18_per_ohm_m_s": {"300 K": 0.00024, "600 K": 0.041, "900 K": 0.29}, "undoped_conductivity_over_relaxation_time_by_axis_1e18_per_ohm_m_s": {"a": {"300 K": 0.00026, "600 K": 0.044, "900 K": 0.31}, "c": {"300 K": 0.00019, "600 K": 0.034, "900 K": 0.24}}, "undoped_carriers_of_each_sign_per_cm3": {"300 K": 640000000000000.0, "600 K": 1.3e+17, "900 K": 1.1e+18}, "fermi_level_below_the_valence_band_top_eV": {"300 K": [-0.05, 0.02, 0.13, 0.41], "600 K": [-0.17, -0.05, 0.1, 0.4], "900 K": [-0.28, -0.14, 0.06, 0.38]}, "conductivity_mass_in_electron_masses": {"300 K": [0.33, 0.36, 0.53, 0.97], "600 K": [0.47, 0.49, 0.6, 0.99], "900 K": [0.6, 0.61, 0.68, 1.0]}, "seebeck_mass_in_electron_masses": {"300 K": [0.42, 0.45, 0.61, 0.87], "600 K": [0.55, 0.56, 0.65, 0.89], "900 K": [0.65, 0.65, 0.71, 0.93]}, "highest_power_factor_over_relaxation_time_1e10_W_per_m_K2_s": {"300 K": 3.6, "600 K": 11, "900 K": 19}, "doping_at_that_power_factor_per_cm3": {"300 K": 4e+19, "600 K": 1e+20, "900 K": 3e+20}, "seebeck_coefficient_at_that_power_factor_microvolt_per_K": {"300 K": 118, "600 K": 128, "900 K": 132}, "gap_of_these_bands_eV": 0.42}, "structure": {"cell": {"a": 4.462, "c": 21.862}, "sites": [["Cd", "3a", 0, 0, 0], ["Cd", "3a", 0, 0, 0.4894], ["Te", "3a", 0, 0, 0.6184], ["Se", "3a", 0, 0, 0.1207]], "relaxed_in": "r²SCAN+rVV10", "starting_structure": "a calculated one from the Alexandria database"}, "ground_state": {"method": "r²SCAN+rVV10", "program": "dft", "energy_above_hull_meV_per_atom": 19, "magnetic_order": "none"}, "notes_on_the_results": {"notes": ["The undoped crystal's own electrons and holes change the coefficient by 10 μV/K or more up to 10¹⁸ per cm³ at 600 K and up to 10¹⁹ at 900 K, and the second set's often at heavier doping and lower temperature too. Those values, of which some even have their sign reversed, hang on the gap, and on giving electrons and holes the same relaxation time. r²SCAN usually makes a gap too narrow. HSE06 gives these bands a gap of 0.77 eV.", "The bands have a gap of 0.42 eV, against a gap of 0.67 eV without spin–orbit coupling.", "Within 0.3 eV of their top, the valence bands have maxima at Γ (one valley) and at Γ (one valley, 0.26 eV lower)."]}, "run_times": {"this_property": ["r²SCAN single point, 2 runs (4 atoms): 4 s (108 k-points) and 9 s (338 k-points) on 4 vCPUs (AMD EPYC).", "r²SCAN single point with band energies, 2 runs (4 atoms, 196 k-points): 7 s (bands at 3 k-points) and 12 s (bands at 98 k-points) on 4 vCPUs (AMD EPYC).", "r²SCAN+SOC single point with band energies, 2 runs (4 atoms, 196 k-points): 16 s (bands at 18 k-points) and 20 s (bands at 42 k-points) on 4 vCPUs (AMD EPYC).", "r²SCAN+SOC single point with band energies, 2 runs (4 atoms, 196 k-points): 11 s (bands at 54 k-points) and 11 s (bands at 48 k-points) on 16 vCPUs (AMD EPYC).", "BoltzTraP2, band interpolation and Boltzmann transport (4 atoms, 8 bands, 142 irreducible k-points): 10 s on 4 vCPUs (Intel Xeon).", "BoltzTraP2, band interpolation and search for valleys (4 atoms, 8 bands, 142 irreducible k-points): 10 s on 4 vCPUs (Intel Xeon).", "Together these used 12 vCPU-minutes."]}}